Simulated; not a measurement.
{"material": "amorphous Ge₂₁As₁₈Te₄₇Se₁₄", "family": "selector and phase-change alloys", "design": {"base": "Te", "second": "Se", "second_percent": 14, "third": "Ge", "third_percent": 21, "fourth": "As", "fourth_percent": 18}, "nominal_atomic_percent": {"As": 18.0, "Ge": 21.0, "Se": 14.0, "Te": 47.0}, "method": "One cell of this glass, which learned potentials quenched from the melt and DFT then relaxed. One cell's values scatter about the glass's. The melts were cooled under a load, which was chosen to bring six trial glasses near their measured densities. So fast a quench leaves more disorder than a real glass has, and the composition may really crystallise or unmix. The cells were relaxed in r²SCAN+rVV10 at one k-point, without spin, first by VASP and then more tightly by our DFT code, which moved this cell's atoms by up to 0.06 Å. The density, the neighbours, the spectrum and HSE06's levels are our DFT code's, of the cells as it left them. The moduli, the formation energy and any dielectric constant are VASP's, of the cells as VASP had left them. A cell counts as relaxed if no force is over 0.15 eV/Å. A learned potential proposes how the ions follow a strain or a field, and directions in which it slides are pinned. That can leave one cell's modulus a fifth too high. The moduli are Voigt's averages, an upper bound. Neighbours are counted within 0.4 Å of the sum of their covalent radii but not across four-membered rings, and their means are over the atoms. The mean bond length averages each kind of bond's median. The formation energy is from the elements' crystals and molecules, whose runs had their own cutoff and k-meshes, with no correction. The electrons' responses are plain r²SCAN's. The spectrum is our DFT code's, of independent electrons on a 2×2×2 mesh, with the empty bands raised by HSE06's shift. Tauc's line is fitted where α is 100,000 to 400,000 per cm. The index is at 1550 nm, from that spectrum alone. The index leaves out the defects' absorption, below the Tauc gap or under 0.25 eV in r²SCAN. From that cut up to the foot of the range of Tauc's fit, or to 0.2 eV above the cut if that is higher, ε₂ is capped by a curve of Tauc's form, (1 − cut/E)², which is scaled to meet the spectrum there, so that ε₂ falls to zero with no step. That shape is a choice. The cut, and the share of ε₂ that the cap keeps, are the whole glass's. A nearly gapless cell's index can be a fifth from the others'. In plain r²SCAN this cell's gap is 0.30 eV at Γ, but 0.14 eV on the spectrum's mesh, so a gap at Γ overstates its band gap.", "check_against_measurements": {"summary": "Against measurements on chalcogenide films and glasses, this method's mean error, and its root-mean-square error in a change, were: density 3% low and 4% (32 cases, and 1 with no value); Young's modulus 14% low and 20% (32 cases); index 7% high and 11% (18 cases); dielectric constant κ 4% high and 24% (8 cases, and 2 with no value); Tauc gap 22% low and 29% (27 cases). Over amorphous materials of all sorts, they were 1% high and 2% for 50 bond lengths, and 1% high and 13% for 53 coordination numbers. Between like materials the Tauc gap did no better than predicting no change. There were too few cases to judge dielectric constant κ. No formation energy or thermal conductivity was compared. The check didn't have the cap on the spectrum, or our DFT code's relaxation, spectra and levels, so the errors with those are untested.", "properties": {"density": {"bar": "met", "least_change_taken_as_resolved": "10%"}, "Young's modulus": {"bar": "missed, with an error in a change of 20%, against a bar of 13% and 44% for predicting no change", "least_change_taken_as_resolved": "22%"}, "refractive index": {"bar": "missed, with an error in a change of 11%, against a bar of 3.5% and 22% for predicting no change", "least_change_taken_as_resolved": "13%"}, "mean bond length": {"bar": "missed, with an error in a change of 2.7% among films, against a bar of 2% and 22% for predicting no change", "least_change_taken_as_resolved": "4%"}, "mean coordination number": {"bar": "missed, with an error in a change of 13% (15% among films), against a bar of 10% and 69% for predicting no change", "least_change_taken_as_resolved": "17%"}}, "failed": {"Tauc gap, between like materials": "an error in a change of 29%, against a bar of 9% and 24% for predicting no change"}}, "atoms_in_the_cell": {"As": 18, "Ge": 21, "Se": 14, "Te": 47}, "density_g_per_cm3": 5.072, "youngs_modulus_gpa": null, "mean_coordination": 2.58, "mean_bond_length_angstrom": 2.574, "formation_energy_ev_per_atom": 0.018, "refractive_index": 3.715, "tauc_gap_ev": 0.811, "bulk_modulus_gpa": null, "shear_modulus_gpa": null, "hse06_gap_between_levels_at_gamma_ev": 0.492, "failures": ["It gave no response to a field. As VASP had left it, its gap in r²SCAN is under 0.25 eV, which is too narrow for a finite field."], "structure_from_the_learned_potential": {"cubic_cell_side_angstrom": 14.77, "positions_angstrom": {"As": [[7.955, 13.434, 9.2], [5.262, 4.739, 0.616], [0.491, 2.001, 2.1], [11.165, 8.655, 3.138], [8.081, 9.671, 12.793], [8.906, 9.654, 3.651], [11.027, 8.473, 7.083], [6.159, 4.343, 10.074], [9.892, 7.927, 12.642], [14.21, 5.351, 3.644], [4.605, 7.221, 12.743], [7.49, 13.82, 6.788], [12.583, 6.006, 5.411], [2.088, 2.416, 13.869], [1.45, 9.73, 6.388], [6.684, 11.437, 9.837], [11.624, 1.488, 11.851], [2.694, 5.914, 6.395]], "Ge": [[3.948, 3.731, 9.241], [13.188, 7.727, 11.33], [6.388, 0.523, 0.601], [6.489, 11.625, 0.4], [14.114, 12.619, 6.083], [6.487, 8.126, 14.02], [2.711, 8.988, 1.674], [13.239, 8.543, 0.143], [6.356, 2.772, 1.66], [14.766, 11.726, 0.628], [10.329, 6.768, 8.803], [13.551, 12.046, 2.765], [5.16, 12.873, 6.582], [13.071, 0.006, 8.969], [2.922, 13.358, 3.436], [4.004, 7.264, 9.046], [0.194, 8.446, 8.096], [1.448, 1.268, 10.381], [9.561, 10.413, 7.469], [9.695, 2.051, 0.067], [12.117, 14.141, 0.051]], "Se": [[2.677, 5.526, 10.152], [8.769, 11.062, 14.65], [14.476, 13.98, 14.611], [10.932, 8.699, 0.781], [13.599, 10.571, 13.697], [12.871, 9.64, 8.189], [11.432, 9.354, 11.45], [13.381, 6.668, 13.443], [5.232, 2.572, 3.736], [11.109, 1.299, 9.502], [12.03, 1.712, 0.476], [3.765, 1.564, 10.2], [8.613, 14.7, 14.731], [12.243, 13.764, 6.965]], "Te": [[4.383, 12.408, 9.053], [2.934, 1.01, 2.026], [8.393, 7.758, 5.369], [9.624, 11.691, 5.181], [5.764, 9.349, 1.447], [14.756, 8.338, 2.175], [1.136, 4.216, 0.761], [8.441, 7.091, 10.579], [4.752, 10.984, 4.825], [3.933, 9.027, 6.857], [7.577, 5.854, 14.732], [1.624, 13.586, 11.146], [4.471, 9.068, 10.941], [5.432, 6.595, 3.892], [10.778, 13.792, 12.521], [11.846, 3.67, 6.31], [7.087, 9.821, 7.775], [3.145, 3.364, 6.787], [3.675, 14.767, 5.708], [12.384, 5.022, 1.813], [1.227, 11.982, 7.735], [4.986, 0.317, 13.209], [0.06, 2.908, 4.564], [7.49, 2.132, 9.724], [2.459, 7.482, 14.204], [10.387, 6.129, 3.553], [4.504, 3.433, 13.172], [0.77, 8.673, 10.637], [5.291, 12.236, 12.958], [6.464, 1.461, 7.205], [0.124, 13.981, 3.959], [6.29, 6.121, 8.146], [9.657, 3.184, 12.475], [10.139, 12.042, 9.401], [2.518, 11.528, 0.704], [0.398, 3.047, 11.941], [2.826, 5.744, 3.754], [6.074, 13.351, 2.336], [13.617, 13.314, 11.128], [9.507, 4.724, 7.413], [12.438, 5.711, 9.867], [8.846, 3.162, 2.25], [6.737, 4.313, 4.876], [0.282, 1.423, 8.082], [0.152, 5.908, 7.286], [11.172, 12.852, 2.107], [13.308, 10.481, 4.832]]}}, "structure_relaxed_by_dft": {"cubic_cell_side_angstrom": 14.837, "positions_angstrom": {"As": [[8.001, 13.548, 9.209], [5.261, 4.773, 0.582], [0.468, 1.895, 2.147], [11.22, 8.663, 3.112], [8.085, 9.788, 12.903], [8.948, 9.64, 3.565], [10.997, 8.508, 7.024], [6.172, 4.364, 10.093], [9.868, 8.03, 12.637], [14.261, 5.325, 3.741], [4.557, 7.348, 12.906], [7.541, 13.908, 6.793], [12.559, 5.954, 5.479], [2.049, 2.457, 13.901], [1.448, 9.778, 6.509], [6.758, 11.508, 9.828], [11.754, 1.401, 11.889], [2.674, 5.885, 6.47]], "Ge": [[3.949, 3.775, 9.271], [13.203, 7.801, 11.411], [6.431, 0.553, 0.461], [6.558, 11.697, 0.507], [14.212, 12.612, 6.182], [6.506, 8.205, 14.14], [2.829, 9.089, 1.869], [13.408, 8.554, 0.15], [6.373, 2.785, 1.577], [0.047, 11.75, 0.747], [10.329, 6.865, 8.798], [13.619, 12.007, 2.861], [5.238, 12.866, 6.565], [13.158, 14.787, 8.983], [3.045, 13.346, 3.521], [4.14, 7.363, 9.166], [0.128, 8.453, 8.139], [1.43, 1.33, 10.466], [9.585, 10.507, 7.406], [9.745, 1.969, 14.737], [12.238, 14.137, 0.061]], "Se": [[2.718, 5.632, 10.141], [8.822, 11.091, 14.814], [14.604, 13.989, 14.739], [11.087, 8.739, 0.755], [13.868, 10.583, 13.797], [12.879, 9.645, 8.228], [11.495, 9.475, 11.553], [13.459, 6.687, 13.491], [5.319, 2.644, 3.707], [11.223, 1.266, 9.541], [12.075, 1.646, 0.394], [3.748, 1.648, 10.291], [8.555, 14.784, 14.323], [12.353, 13.886, 6.91]], "Te": [[4.431, 12.36, 9.019], [2.929, 0.943, 2.076], [8.421, 7.836, 5.371], [9.485, 11.735, 5.083], [5.816, 9.41, 1.552], [0.074, 8.344, 2.181], [1.105, 4.129, 0.859], [8.408, 7.342, 10.511], [4.558, 11.088, 4.75], [3.851, 8.892, 6.931], [7.562, 5.885, 14.759], [1.675, 13.753, 11.312], [4.501, 9.159, 11.021], [5.444, 6.671, 4.022], [10.902, 13.747, 12.639], [11.839, 3.629, 6.382], [7.045, 10.045, 7.657], [3.142, 3.343, 6.841], [3.76, 0.009, 5.753], [12.45, 5.059, 1.844], [1.232, 12.046, 7.883], [4.852, 0.136, 13.273], [14.754, 2.87, 4.58], [7.471, 2.154, 9.66], [2.464, 7.751, 14.391], [10.438, 6.132, 3.521], [4.472, 3.457, 13.227], [0.707, 8.699, 10.684], [5.306, 12.171, 13.117], [6.362, 1.429, 7.163], [0.281, 13.88, 4.038], [6.265, 6.123, 8.108], [9.835, 3.167, 12.416], [10.184, 12.13, 9.34], [2.622, 11.746, 1.042], [0.392, 3.175, 11.971], [2.861, 5.763, 3.844], [6.195, 13.542, 2.328], [13.722, 13.41, 11.174], [9.523, 4.745, 7.472], [12.39, 5.804, 9.948], [8.905, 3.119, 2.057], [6.856, 4.361, 4.82], [0.326, 1.343, 8.132], [0.101, 5.906, 7.308], [11.291, 12.952, 2.176], [13.296, 10.488, 4.974]]}}, "structure_as_vasp_had_left_it": {"cubic_cell_side_angstrom": 14.845, "positions_angstrom": {"As": [[8.024, 13.567, 9.206], [5.256, 4.787, 0.579], [0.448, 1.901, 2.151], [11.225, 8.674, 3.125], [8.093, 9.803, 12.912], [8.95, 9.66, 3.57], [11.009, 8.513, 7.039], [6.171, 4.36, 10.104], [9.877, 8.037, 12.663], [14.253, 5.336, 3.748], [4.552, 7.363, 12.911], [7.57, 13.912, 6.786], [12.536, 5.952, 5.482], [2.035, 2.449, 13.927], [1.448, 9.781, 6.515], [6.772, 11.534, 9.844], [11.775, 1.387, 11.893], [2.678, 5.884, 6.471]], "Ge": [[3.944, 3.775, 9.274], [13.211, 7.804, 11.424], [6.422, 0.56, 0.449], [6.56, 11.704, 0.516], [14.232, 12.623, 6.181], [6.508, 8.217, 14.143], [2.838, 9.098, 1.876], [13.417, 8.56, 0.159], [6.369, 2.794, 1.569], [0.046, 11.759, 0.752], [10.337, 6.87, 8.817], [13.63, 12.034, 2.87], [5.275, 12.847, 6.549], [13.171, 14.784, 8.984], [3.089, 13.33, 3.493], [4.139, 7.364, 9.17], [0.129, 8.452, 8.145], [1.429, 1.32, 10.477], [9.596, 10.513, 7.424], [9.743, 1.976, 14.719], [12.239, 14.145, 0.062]], "Se": [[2.711, 5.634, 10.142], [8.826, 11.103, 14.832], [14.609, 13.999, 14.742], [11.095, 8.769, 0.767], [13.887, 10.585, 13.806], [12.887, 9.65, 8.24], [11.499, 9.479, 11.564], [13.457, 6.689, 13.508], [5.318, 2.653, 3.702], [11.24, 1.263, 9.543], [12.075, 1.65, 0.377], [3.749, 1.649, 10.305], [8.533, 14.814, 14.28], [12.366, 13.895, 6.905]], "Te": [[4.446, 12.374, 9.006], [2.917, 0.969, 2.072], [8.412, 7.853, 5.375], [9.495, 11.75, 5.1], [5.825, 9.409, 1.562], [0.078, 8.346, 2.192], [1.063, 4.139, 0.853], [8.415, 7.324, 10.542], [4.594, 11.069, 4.732], [3.854, 8.887, 6.928], [7.564, 5.891, 14.758], [1.683, 13.748, 11.319], [4.496, 9.174, 11.021], [5.451, 6.673, 4.037], [10.9, 13.739, 12.65], [11.833, 3.617, 6.38], [7.06, 10.038, 7.69], [3.146, 3.336, 6.837], [3.807, 0.002, 5.738], [12.447, 5.065, 1.839], [1.239, 12.054, 7.894], [4.822, 0.124, 13.29], [14.739, 2.875, 4.589], [7.477, 2.154, 9.654], [2.459, 7.764, 14.403], [10.43, 6.138, 3.518], [4.455, 3.463, 13.235], [0.709, 8.706, 10.693], [5.307, 12.167, 13.131], [6.337, 1.407, 7.164], [0.304, 13.892, 4.042], [6.274, 6.122, 8.121], [9.869, 3.181, 12.4], [10.206, 12.144, 9.351], [2.63, 11.755, 1.028], [0.368, 3.153, 11.984], [2.864, 5.754, 3.839], [6.201, 13.561, 2.335], [13.732, 13.422, 11.195], [9.525, 4.75, 7.489], [12.404, 5.804, 9.958], [8.908, 3.118, 2.043], [6.866, 4.355, 4.824], [0.337, 1.329, 8.134], [0.094, 5.907, 7.301], [11.296, 12.974, 2.189], [13.303, 10.499, 4.973]]}}, "notes_on_the_results": {"why_null": "Values of youngs_modulus_gpa, bulk_modulus_gpa and shear_modulus_gpa that aren't known to be sound are left out."}, "run_times": ["melt and quench on a learned NEP in LAMMPS, and an anneal on PET-MAD-S 1.6, 6 runs (100 atoms): 929 to 1,075 s each on 4 vCPUs (AMD EPYC).", "r²SCAN+rVV10 relaxation in our DFT code, 6 runs (100 atoms): 156 to 265 s each on 8 vCPUs (AMD EPYC, Intel Xeon).", "r²SCAN optical spectrum and HSE06 levels in our DFT code, 6 runs (100 atoms): 131 to 293 s each on 16 vCPUs (AMD EPYC, Intel Xeon)."]}